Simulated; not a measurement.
{"material": "amorphous SiO₂/largely crystalline HfO₂ with an oxide layer of 75% Li and 25% Y", "family": "dipole layers between amorphous silica and largely crystalline hafnia", "design": {"dopant": "Y", "codopant": "Li", "share": 75}, "added_cations_1e14_per_cm2": {"Li": 5.44, "Y": 1.81}, "method": "Learned potentials made this structure. NEP89 quenched the two films, and PET-MAD relaxed them, and then, with every mass set to 25 u, melted the middle of the stack at 5000 K, held it at 3200 K for 4.5 ps, cooled it to 1400 K in 9 ps and then to 100 K, and relaxed it. r²SCAN at 500 eV (PAW, Γ point, dipole correction) then relaxed it for up to 12 steps, towards 0.12 eV/Å. Atoms tagged 0 stayed where the potentials put them, and those tagged 2 moved as one body. The undoped stacks' and crystalline oxides' values were calculated beforehand in the DFT code, with the same PAW files. A threshold shift is the vacuum step of a blank, which is the same stack with a layer of HfO₂, less this stack's.", "check_against_measurements": "This method missed its check: for six elements, differences between mean shifts were 0.32 V off, where 0.25 was allowed and predicting no change gives 0.44. That supports a large change's direction, and not its size. The other quantities are unchecked. No measured shift was compared for Li. Measured with Y alone, in other stacks: −0.14 V for 0.1 nm of its oxide, and −0.22 V for 0.7 nm (Zheng et al., IEEE Transactions on Electron Devices, 2022).", "limits": "There is no silicon channel, gate metal or fixed charge, and the layer was put at the interface by hand. The potentials have no explicit long-range electrostatics. PET-MAD's energies favour large dipoles more than r²SCAN's do, so it probably exaggerates differences between layers. The slab's free faces can set its gap. The melt's height is fixed by an assumed volume for each oxide, which the added thickness mostly repeats.", "note": "This is one small glass. Its step scatters from glass to glass by 0.6 to 1.2 V, depending on the layer, so only the mean of many is a prediction. A state's shares are as the DFT code divides it among the atoms, and another division would give other shares.", "zero_of_the_shifts": "The blank only adds HfO₂ to HfO₂, which should shift nothing, yet its vacuum step lies 0.26 ± 0.05 V from that of the stack with no layer, for an unknown cause. So the zero of these shifts is unsure by about that much, and those from the blank were mostly more negative than the measured ones.", "threshold_shift_of_all_cells_V": {"mean": -0.751, "standard_error": 0.082, "cells": 127, "mean_from_the_stack_with_no_layer": -0.49}, "r2SCAN": {"vacuum_step_hafnia_less_silica_eV": -0.121, "slab_gap_eV": 4.232, "highest_filled_state_shares": {"Si": 0.0, "O": 0.95, "Hf": 0.04, "Y": 0.0, "Li": 0.0}, "lowest_empty_state_shares": {"Si": 0.17, "O": 0.65, "Hf": 0.07, "Y": 0.06, "Li": 0.06}, "threshold_shift_V": -2.28, "largest_force_left_eV_per_angstrom": 0.094, "dopants": {"Li": {"effective_coordination_number": 3.28, "oxygen_bond_angstrom": 1.971, "share_of_its_oxygens_on_Si": 0.6, "share_of_its_oxygens_on_Hf": 0.7}, "Y": {"effective_coordination_number": 5.54, "oxygen_bond_angstrom": 2.277, "share_of_its_oxygens_on_Si": 0.58, "share_of_its_oxygens_on_Hf": 0.67}}, "Si_O_Si_bridges": 41, "oxygens_on_one_Si": 14, "O_O_bonds": 0}, "structure_from_the_learned_potentials": {"cell_angstrom": [10.5, 10.5, 28.0], "elements": "Si O O O O O Si Si Si O O Si O O O O Si O Si O O Si Si O O O Si O O Si O O Si Si O Si O Si O O Si Si Si O O O O O Si O O O O O O O O O Si O O O Si O Si O Si O O O Si O Hf Hf Hf O O O O O O O O O O O O Hf Hf Hf O O Hf Hf Hf O Hf Hf O Hf Hf O O O O O Hf O O O Hf Hf O Hf O O O Hf O Hf O O O O O O O O Hf O O O O O O Hf Hf Hf O Hf O O O O O O O Y Li O Li Li Li Y Li O Li O", "tags": "11100010111010010101100000010100011110001100100101010010101101101001010122221122211221111112112221212121112211112111221221111222221221212221112211111111111111", "positions_angstrom": [[7.851, 4.877, 11.296], [8.934, 5.214, 10.049], [2.008, 5.261, 14.701], [1.648, 9.165, 5.765], [3.771, 7.743, 5.387], [7.476, 1.032, 6.028], [1.603, 1.894, 13.019], [8.667, 5.42, 8.441], [7.936, 2.861, 13.58], [1.101, 0.386, 12.551], [6.603, 4.156, 10.55], [5.131, 8.196, 6.174], [10.172, 8.72, 11.628], [7.151, 5.95, 8.321], [3.136, 3.356, 7.33], [7.326, 6.213, 12.062], [9.757, 3.975, 6.418], [8.615, 3.522, 14.926], [4.71, 3.02, 7.302], [2.98, 1.737, 13.806], [2.024, 4.275, 9.611], [0.182, 9.459, 6.381], [2.316, 7.725, 6.083], [6.136, 0.165, 8.05], [9.752, 8.157, 6.043], [8.655, 4.036, 7.607], [6.038, 0.501, 6.49], [4.285, 10.298, 9.864], [9.465, 2.635, 5.613], [2.702, 3.876, 11.113], [4.958, 1.707, 6.364], [1.26, 6.576, 5.664], [10.224, 6.617, 6.228], [3.539, 9.188, 10.787], [0.51, 2.716, 13.86], [5.561, 2.951, 10.355], [8.956, 7.644, 13.663], [5.891, 5.716, 7.332], [1.317, 1.88, 8.632], [0.708, 3.971, 7.136], [5.895, 0.048, 9.679], [3.337, 5.386, 13.716], [0.189, 0.71, 8.79], [9.818, 6.382, 7.8], [4.071, 6.824, 13.776], [0.458, 9.828, 7.956], [9.933, 0.17, 5.665], [6.173, 1.465, 10.662], [9.016, 1.282, 6.381], [1.718, 2.711, 11.607], [6.062, 6.858, 6.158], [10.306, 0.447, 10.307], [9.345, 1.273, 8.002], [4.539, 5.926, 8.224], [3.75, 7.68, 10.078], [2.402, 7.455, 7.693], [10.458, 6.033, 12.17], [9.585, 5.311, 5.49], [0.622, 9.978, 11.302], [4.202, 3.314, 11.12], [4.741, 8.423, 7.744], [1.956, 9.45, 10.58], [10.347, 7.503, 12.73], [5.104, 2.772, 8.846], [7.446, 6.968, 13.556], [5.697, 9.625, 5.667], [1.774, 3.389, 8.201], [2.693, 5.119, 12.157], [5.662, 4.224, 6.732], [8.568, 1.33, 13.518], [3.788, 7.325, 8.5], [6.73, 9.587, 10.634], [4.309, 4.358, 22.173], [7.809, 9.61, 22.192], [6.059, 1.694, 21.077], [7.809, 0.578, 20.799], [7.749, 9.486, 18.052], [5.19, 8.467, 16.371], [6.06, 8.316, 22.561], [4.31, 3.105, 20.589], [7.812, 8.36, 20.606], [7.284, 5.871, 14.713], [4.069, 9.115, 12.286], [6.057, 5.505, 22.606], [6.056, 0.259, 22.613], [5.151, 3.306, 16.521], [6.017, 1.63, 18.817], [0.806, 2.944, 18.407], [4.272, 7.872, 18.008], [4.682, 2.263, 14.775], [0.066, 4.534, 17.154], [4.309, 0.578, 20.791], [9.879, 1.692, 15.283], [0.988, 8.187, 18.551], [4.308, 9.612, 22.188], [0.808, 0.579, 20.792], [0.809, 4.359, 22.179], [7.874, 0.901, 18.289], [4.311, 8.357, 20.605], [4.543, 8.816, 14.543], [7.807, 4.358, 22.177], [0.945, 7.993, 13.775], [2.559, 0.262, 22.609], [0.301, 9.667, 17.47], [8.761, 7.254, 16.472], [2.42, 1.654, 18.873], [2.56, 6.948, 21.086], [9.555, 3.066, 22.552], [9.603, 1.816, 18.949], [7.394, 5.397, 17.606], [4.256, 2.418, 18.059], [2.02, 5.48, 16.679], [9.562, 8.318, 22.562], [7.832, 7.536, 18.291], [0.415, 0.032, 15.056], [4.289, 4.167, 14.124], [7.809, 5.833, 20.793], [9.558, 1.696, 21.081], [2.561, 6.865, 18.989], [9.56, 6.949, 21.087], [2.561, 5.506, 22.606], [2.784, 9.307, 18.083], [6.458, 8.263, 13.478], [9.676, 7.204, 19.002], [3.751, 1.258, 16.529], [2.56, 3.066, 22.544], [0.804, 3.106, 20.595], [9.56, 0.261, 22.613], [2.559, 1.695, 21.075], [7.808, 3.106, 20.592], [2.648, 4.007, 18.028], [9.559, 5.506, 22.607], [0.81, 5.831, 20.793], [1.05, 7.184, 16.765], [0.809, 8.356, 20.605], [8.628, 5.255, 16.234], [0.809, 9.613, 22.188], [6.06, 6.948, 21.085], [6.058, 3.064, 22.546], [2.022, 0.14, 16.697], [2.822, 9.466, 15.277], [8.33, 1.308, 16.47], [4.31, 5.831, 20.788], [2.559, 8.318, 22.559], [5.322, 0.211, 14.273], [8.45, 3.789, 12.32], [6.357, 2.534, 13.524], [10.256, 8.508, 15.554], [5.512, 5.184, 16.225], [0.858, 1.924, 16.698], [0.324, 5.603, 10.475], [5.062, 7.397, 12.118], [3.708, 5.275, 18.992], [6.768, 0.08, 12.671], [0.605, 4.624, 13.338], [3.914, 6.143, 16.992], [1.731, 9.676, 13.85], [5.929, 7.206, 18.957]]}, "structure_after_r2SCAN": {"cell_angstrom": [10.5, 10.5, 28.0], "elements": "Si O O O O O Si Si Si O O Si O O O O Si O Si O O Si Si O O O Si O O Si O O Si Si O Si O Si O O Si Si Si O O O O O Si O O O O O O O O O Si O O O Si O Si O Si O O O Si O Hf Hf Hf O O O O O O O O O O O O Hf Hf Hf O O Hf Hf Hf O Hf Hf O Hf Hf O O O O O Hf O O O Hf Hf O Hf O O O Hf O Hf O O O O O O O O Hf O O O O O O Hf Hf Hf O Hf O O O O O O O Y Li O Li Li Li Y Li O Li O", "tags": "11100010111010010101100000010100011110001100100101010010101101101001010122221122211221111112112221212121112211112111221221111222221221212221112211111111111111", "positions_angstrom": [[7.83, 4.768, 11.25], [8.927, 5.109, 10.02], [1.943, 5.023, 14.661], [1.648, 9.165, 5.765], [3.771, 7.743, 5.387], [7.476, 1.032, 6.028], [1.536, 1.744, 12.959], [8.667, 5.42, 8.441], [7.837, 2.654, 13.468], [1.069, 0.224, 12.506], [6.559, 4.079, 10.521], [5.131, 8.196, 6.174], [10.202, 8.542, 11.475], [7.151, 5.95, 8.321], [3.136, 3.356, 7.33], [7.296, 6.138, 11.922], [9.757, 3.975, 6.418], [8.489, 3.243, 14.851], [4.71, 3.02, 7.302], [2.942, 1.616, 13.692], [2.015, 4.231, 9.626], [0.182, 9.459, 6.381], [2.316, 7.725, 6.083], [6.136, 0.165, 8.05], [9.752, 8.157, 6.043], [8.655, 4.036, 7.607], [6.038, 0.501, 6.49], [4.268, 10.266, 9.84], [9.465, 2.635, 5.613], [2.677, 3.745, 11.119], [4.958, 1.707, 6.364], [1.26, 6.576, 5.664], [10.224, 6.617, 6.228], [3.529, 9.155, 10.768], [0.421, 2.512, 13.815], [5.54, 2.859, 10.361], [8.878, 7.569, 13.497], [5.891, 5.716, 7.332], [1.317, 1.88, 8.632], [0.708, 3.971, 7.136], [5.882, -0.015, 9.664], [3.301, 5.216, 13.74], [0.189, 0.71, 8.79], [9.818, 6.382, 7.8], [3.987, 6.68, 13.759], [0.458, 9.828, 7.956], [9.933, 0.17, 5.665], [6.167, 1.38, 10.631], [9.016, 1.282, 6.381], [1.641, 2.602, 11.562], [6.062, 6.858, 6.158], [10.288, 0.381, 10.288], [9.345, 1.273, 8.002], [4.539, 5.926, 8.224], [3.754, 7.642, 10.078], [2.402, 7.455, 7.693], [10.377, 5.851, 12.119], [9.585, 5.311, 5.49], [0.602, 9.853, 11.231], [4.158, 3.138, 11.122], [4.741, 8.423, 7.744], [1.957, 9.408, 10.494], [10.296, 7.349, 12.616], [5.104, 2.772, 8.846], [7.4, 6.824, 13.435], [5.697, 9.625, 5.667], [1.774, 3.389, 8.201], [2.689, 4.975, 12.164], [5.662, 4.224, 6.732], [8.475, 1.133, 13.339], [3.788, 7.325, 8.5], [6.686, 9.475, 10.584], [4.105, 3.804, 21.982], [7.606, 9.056, 22.0], [5.855, 1.139, 20.885], [7.605, 0.024, 20.608], [7.597, 9.123, 17.939], [5.095, 8.216, 16.409], [5.857, 7.762, 22.369], [4.106, 2.551, 20.397], [7.609, 7.805, 20.414], [7.31, 5.639, 14.497], [4.045, 9.063, 12.268], [5.853, 4.951, 22.414], [5.852, -0.295, 22.421], [5.047, 2.986, 16.53], [5.816, 1.143, 18.66], [0.615, 2.599, 18.277], [4.096, 7.502, 17.951], [4.599, 2.039, 14.75], [-0.077, 4.192, 17.057], [4.105, 0.023, 20.6], [9.755, 1.399, 15.161], [0.772, 7.784, 18.38], [4.105, 9.058, 21.997], [0.605, 0.025, 20.6], [0.605, 3.805, 21.987], [7.697, 0.531, 18.085], [4.108, 7.803, 20.413], [4.466, 8.621, 14.597], [7.604, 3.803, 21.985], [0.884, 7.795, 13.681], [2.355, -0.292, 22.418], [0.127, 9.327, 17.367], [8.591, 7.0, 16.321], [2.212, 1.18, 18.671], [2.357, 6.394, 20.894], [9.352, 2.512, 22.36], [9.43, 1.383, 18.761], [7.246, 5.046, 17.375], [4.085, 2.048, 17.986], [1.882, 5.168, 16.654], [9.358, 7.764, 22.37], [7.638, 7.174, 18.142], [0.282, -0.242, 14.935], [4.292, 4.032, 14.173], [7.606, 5.279, 20.602], [9.354, 1.142, 20.889], [2.325, 6.381, 18.772], [9.357, 6.395, 20.895], [2.357, 4.952, 22.415], [2.58, 8.9, 18.031], [6.361, 8.078, 13.448], [9.474, 6.732, 18.816], [3.571, 0.994, 16.392], [2.356, 2.512, 22.352], [0.601, 2.552, 20.403], [9.356, -0.293, 22.422], [2.355, 1.141, 20.883], [7.605, 2.552, 20.4], [2.492, 3.617, 17.947], [9.355, 4.952, 22.415], [0.607, 5.276, 20.601], [0.83, 6.829, 16.589], [0.606, 7.802, 20.413], [8.555, 4.995, 16.081], [0.605, 9.058, 21.996], [5.856, 6.394, 20.893], [5.854, 2.51, 22.354], [1.875, -0.159, 16.714], [2.711, 9.198, 15.264], [8.161, 0.896, 16.252], [4.107, 5.277, 20.596], [2.355, 7.764, 22.367], [5.252, 0.011, 14.317], [8.378, 3.645, 12.266], [6.257, 2.317, 13.428], [10.104, 8.258, 15.43], [5.393, 4.846, 16.131], [0.694, 1.605, 16.583], [0.345, 5.409, 10.458], [4.914, 7.281, 12.113], [3.669, 4.89, 18.75], [6.645, -0.107, 12.658], [0.552, 4.457, 13.316], [3.795, 5.818, 16.852], [1.658, 9.47, 13.812], [5.751, 6.706, 18.796]]}, "run_times": ["melt and quench of 2 cells with the learned potential PET-MAD, 64 runs (158 atoms): 1,985 to 5,179 s each on 4 vCPUs (AMD EPYC, Intel Xeon).", "r²SCAN relaxation, 127 runs (158 atoms): 90 to 595 s each on 16 vCPUs (AMD EPYC, Intel Xeon).", "HSE06 single point, 4 runs (158 atoms): 403 to 1,016 s each on 16 vCPUs (AMD EPYC, Intel Xeon)."]}